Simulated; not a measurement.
{"formula": "YMgAu2Ga2", "space_group": "P-3m1", "property": "plasma frequency and Fermi velocity", "method": {"name": "r²SCAN", "program": "The DFT code and BoltzTraP2 26.3.1", "known_error": "In our tests on 28 metals, its plasma frequencies missed the measured ones by 13% in the median and were mostly too high, most of all in the magnets Fe and FeSn, at 1.7 and 2.6 times the measured."}, "notes": ["BoltzTraP2 interpolated the bands from 572 irreducible k-points. The sums over the Fermi surface are at 300 K, without spin–orbit coupling. The plasma frequency is Drude's, unscreened. All electrons are taken to have one mean free path λ, which isn't calculated. Correlations that make electrons heavier are left out."], "values": {"plasma_frequency_eV": 5.72, "rms_fermi_velocity_1e5_m_per_s": 7.3, "resistivity_times_mean_free_path_1e-16_ohm_m2": 11.6, "lowest_plasma_frequency_eV": 5.09, "highest_plasma_frequency_eV": 6.02, "resistivity_times_mean_free_path_along_best_axis_1e-16_ohm_m2": 10.8, "resistivity_times_mean_free_path_along_worst_axis_1e-16_ohm_m2": 13.6}, "structure": {"cell": {"a": 4.427, "c": 6.805}, "sites": [["Y", "1a", 0, 0, 0], ["Mg", "1b", 0, 0, 0.5], ["Au", "2d", "1/3", "2/3", 0.2809], ["Ga", "2d", "1/3", "2/3", 0.723]], "relaxed_in": "r²SCAN", "starting_structure": "a calculated one from the Alexandria database"}, "ground_state": {"method": "r²SCAN", "program": "dft", "energy_above_hull_meV_per_atom": 7, "magnetic_order": "none"}, "notes_on_the_results": {"notes": ["The plasma frequency is 6.02 eV in the ab plane and 5.09 along c, with a root mean square of 5.72. On their own k-mesh, these sums have 0.45 states per eV and atom at the Fermi level.", "The resistivity times λ is 10.8 × 10⁻¹⁶ Ω m² in the ab plane and 13.6 along c, with a harmonic mean of 11.6."]}, "run_times": {"this_property": ["r²SCAN single point with band energies, 2 runs (6 atoms, 450 k-points): 15 s (bands at 82 k-points) and 25 s (bands at 238 k-points) on 4 vCPUs (AMD EPYC).", "r²SCAN single point with band energies, 3 runs (6 atoms, 450 k-points): from 10 s to 11 s (both of those: bands at 320 k-points) on 16 vCPUs (AMD EPYC), summing to 32 s.", "BoltzTraP2, band interpolation and Boltzmann transport, 3 runs (6 atoms, 5 bands): from 7 s (572 irreducible k-points) to 12 s (238 irreducible k-points) on 4 vCPUs (AMD EPYC), summing to 31 s.", "Together these used 13 vCPU-minutes."]}}